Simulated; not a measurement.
{"formula": "Y3Fe7Al2", "space_group": "R-3m", "property": "relaxed structure and formation energy", "method": {"name": "r²SCAN", "program": "dft", "known_error": "On magnetic metals in our tests, it missed measured formation enthalpies by 0.08 eV per atom and volumes by 2% on average. Its competing phases and elements may have used any of our builds. Put on one zero, their energies agreed within 0.13 meV per atom in nine of ten, but about one magnetic run in fifty ended in another state."}, "notes": ["A learned potential took the relaxation's first steps, and DFT finished it. No distortion of lower symmetry was looked for, except any that an order of spins or orbitals brings, so the crystal may be unstable against one.", "The hull is built from a list of measured and predicted phases of these elements, in the same method. Most of those were relaxed by a learned potential and then loosely by DFT, which in a few left the potential's cell as it was.", "In our tests the cohesive energies of 22 transition metals missed by 0.4 eV per atom on average, and a compound carries its elements' errors in proportion.", "The states at the Fermi level are averaged over about 0.1 eV.", "A label such as Y1 counts that element's sites, in the structure's order.", "The formation energy is relative to hcp Y (ferromagnetic in r²SCAN, unlike the real metal; the moments lower that metal by about 40 meV per Y atom), ferromagnetic bcc Fe and fcc Al.", "Our list of phases has no other structure of this formula, so none was compared.", "r²SCAN puts the magnetic metals Cr, Fe and Co too low in energy beside many of their compounds, so one that has been made can seem unstable, most of all where that element is among its competing phases. In our tests, the formation energies of CoSb, Co₂P, Zr₂Co, HfCo₂, FeGe, FeSi and Cr₃Si lay about 0.1 to 0.2 eV per atom above measured ones, but those of Pt's alloys with Cr or Fe (CrPt₃, FePt, FePt₃ and Fe₃Pt) lay about as far below.", "r²SCAN can give a metal moments that are too large, or that the real one lacks, and can choose the wrong order."], "structure": {"cell": {"a": 5.226, "c": 24.727}, "sites": [["Y", "3a", 0, 0, 0], ["Y", "6c", 0, 0, 0.1411], ["Fe", "3b", 0, 0, 0.5], ["Fe", "18h", 0.1639, 0.8361, 0.4165], ["Al", "6c", 0, 0, 0.332]], "relaxed_in": "r²SCAN", "before_relaxation": {"source": "a calculated one from the Alexandria database", "space_group": "R-3m", "cell": {"a": 5.184, "c": 24.38}, "sites": [["Y", "3a", 0, 0, 0], ["Y", "6c", 0, 0, 0.1406], ["Fe", "3b", 0, 0, 0.5], ["Fe", "18h", 0.1652, 0.8348, 0.4164], ["Al", "6c", 0, 0, 0.3327]]}}, "values": {"formation_energy_eV_per_atom": -0.127, "energy_above_hull_meV_per_atom": 39, "cohesive_energy_eV_per_atom": 4.48, "band_gap_eV": 0.0, "states_at_fermi_level_per_eV_per_atom": 0.64, "unenhanced_sommerfeld_coefficient_mJ_per_K2_per_mol_of_atoms": 1.5, "density_g_per_cm3": 6.06, "volume_Å3_per_atom": 16.25, "magnetic_order": "ferromagnetic", "kind_of_order_is_decided_in_this_method": true, "net_moment_μB_per_formula_unit": 13.28, "dimensions_of_bonding": 3, "is_polar": false, "nearest_neighbours_Å": {"Fe–Al": 2.54, "Fe–Fe": 2.54, "Y–Fe": 2.98, "Y–Al": 3.02}, "neighbours": {"Y1": "6 Al at 3.02 Å, 12 Fe at 3.33 Å and 2 Y at 3.49 Å", "Y2": "12 Fe (6 at 2.98, 3 at 3.08 and 3 at 3.10 Å) and 4 Y (3 at 3.27 and 1 at 3.49 Å)", "Fe1": "6 Fe at 2.54 Å and 6 Y at 3.08 Å [icosahedron]", "Fe2": "2 Al at 2.54 and 2.56 Å, 5 Fe (1 at 2.54, 2 at 2.57 and 2 at 2.66 Å) and 5 Y (2 at 2.98, 1 at 3.10 and 2 at 3.33 Å) [icosahedron]", "Al": "6 Fe (3 at 2.54 and 3 at 2.56 Å), 3 Y at 3.02 Å and 3 Al at 3.02 Å"}, "lowest_mixture_of_other_formulas": [{"formula": "Fe", "share_of_atoms": 0.583}, {"formula": "Y3Al2", "space_group": "I4/mcm", "share_of_atoms": 0.417, "formation_energy_eV_per_atom": -0.4, "structure_is_by_analogy": true}], "energy_above_that_mixture_meV_per_atom": 39}, "notes_on_the_results": {"notes": ["The relaxed crystal is itself among the listed phases, one from Alexandria."]}, "run_times": {"relaxation_and_ground_state": ["The learned potential PET-OMat, first guess at the structure, which DFT may not use (12 atoms): 11 s on 4 vCPUs (Intel Xeon).", "r²SCAN single point, 2 runs (12 atoms, spin-polarised): 23 s (49 k-points) and 40 s (256 k-points, light settings) on 4 vCPUs (AMD EPYC).", "r²SCAN relaxation, 4 runs (spin-polarised): from 16 s (12 atoms, 242 k-points, 5 steps) to 3.7 min (48 atoms, 60 k-points, 7 steps) on 16 vCPUs, summing to 5.0 min.", "r²SCAN single point, 4 runs (12 atoms, 256 k-points, light settings): from 14 s to 40 s (spin-polarised) on 4 vCPUs (AMD EPYC), summing to 1.8 min.", "r²SCAN single point, 12 runs (spin-polarised): from 12 s (12 atoms, 256 k-points, light settings) to 88 s (24 atoms, 128 k-points, light settings) on 16 vCPUs, summing to 6.2 min.", "r²SCAN single point with band energies (12 atoms, 512 k-points, bands at 150 k-points, spin-polarised): 36 s on 16 vCPUs (Intel Xeon).", "Together these used 3.3 vCPU-hours."]}}